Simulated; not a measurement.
{"step": "CHNH2* → CNH2* + H*", "face": "Mo₃Si(110)", "about": "Part of a network of reactions for the thermal atomic layer deposition of Mo3Si on itself. The slab was cut from the crystal at rev-vdW-DF2's lattice (a = 4.891 Å), and is 6.7 Å thick, with its lowest 44% of atoms held and Si outermost. In rev-vdW-DF2 it had the lowest surface energy of 15 endings of 5 low-index faces that aren't polar, each in its smallest cell, at chemical potentials midway between those of the film's equilibria with its two neighbouring solids. In rev-vdW-DF2's tests of this slab with Cl, CO and an adatom, a finer k-mesh than the energies' moved an energy of adsorption by up to 0.008 eV (0.5%), a wider cell (where the site was the same) by 0.005 eV (0.3%), and more held layers by 0.05 eV (3.1%), where the percentages are of those energies' mean size.", "method": "Plane-wave PAW DFT in our DFT code. rev-vdW-DF2 made the structures and vibrations, from starts that learned potentials proposed, and r²SCAN+rVV10, optB88-vdW and RPBE are single points on those structures. optB88-vdW is close kin to rev-vdW-DF2, so their agreement shows little, and RPBE has no dispersion, so it binds large fragments too weakly. A star marks what is adsorbed. Each fragment is alone in its cell on a clean face, where a film that grows is crowded and rough. Energies are electronic, with no zero-point energy unless they say so. The slab is Mo48Si24, with its lowest 32 atoms held, in a cell of 1.35 nm² by 22.5 Å, with a dipole correction. Its k-mesh is 2×2 shifted for structures and 3×3 shifted for energies, which are extrapolated from a Gaussian smearing of 0.2 eV. Each energy had a search for lower electronic states. rev-vdW-DF2's also tested for a magnet, and the other methods have spin only where it found one. Wavenumbers are with the slab held still, so by the reduced mass the stretch of a bond to one of its atoms is too low, by up to about half where that atom is much the lighter. Reactants and products are each at their lowest found, and apart, from runs that aren't among those timed here. Atoms count as bonded within 1.22 times the sum of their covalent radii plus 0.1 Å, and hollows of different stacking aren't told apart.", "search": "The learned potential PET-MAD began 18 scans and 40 guesses with the bonds half made, and refined the lowest, which it also tried at 24 other places. Another learned potential climbed from 32 copies of the lowest tops. DFT tried 3 of the lowest paths, and a lower one may exist. Moves between sites and conformers are taken to be faster than the step. One calculator jumped between all these structures, which is the likely cause of any warning on its trajectory's energy.", "known_errors": ["Against 15 barriers of small molecules on Ru, Rh, Ir and NiAl, derived from measurements (three are those of functionals that match molecular beams, one of them RPBE), the mean absolute error was 0.41 eV (46% of the mean size) in rev-vdW-DF2, 0.50 (55%) in r²SCAN+rVV10, 0.35 (39%) in optB88-vdW and 0.16 (18%) in RPBE. On average rev-vdW-DF2 put the 7 from the gas 0.56 eV (77%) too low, the 5 splittings on the surface 0.29 eV (31%) too low and the 3 recombinations 0.28 eV (22%) too high. In rev-vdW-DF2, 29 differences between them of over 0.2 eV (0.87 on average) were 58% off, and 86% had the right sign. So rev-vdW-DF2 missed our pass mark (0.2 eV and 25%, with differences under 50% off and 85% right in sign). RPBE met it. Trends between faces are barely tested. No measured case had a halogen, a precursor or a large ligand, or was on Mo or a silicide.", "A random 162 steps were searched again on PET-MAD alone, about three times as hard and from another seed. In rev-vdW-DF2 its top was over 0.1 eV lower (about 14% of a typical barrier) in 24, and that much higher in 11. Only 10 of the lower ones were converged saddles that lead to the products, and those were at most 0.5 eV lower.", "As a test of the program alone, VASP made r²SCAN+rVV10 single points on the same structures for 1099 steps of smaller fragments without spin. Its barriers differed from our DFT code's by a mean 0.004 eV (0.6% of their mean size), and by at most 0.03."], "outcome": "The top is a saddle that was converged on DFT's forces, with a negative curvature along its mode. DFT relaxations from its two sides gave the structures before and after it. Those could stop at 0.05 eV/Å, so either may be a shelf and no true minimum.", "top_above_the_reactants_eV": {"rev-vdW-DF2": 1.0, "r²SCAN+rVV10": 1.09, "optB88-vdW": 1.06, "RPBE": 1.09, "range": "0.09 eV, 8% of their mean size (0.09 eV without RPBE)"}, "reaction_energy_eV": {"rev-vdW-DF2": 0.57, "r²SCAN+rVV10": 0.61, "optB88-vdW": 0.65, "RPBE": 0.67, "range": "0.10 eV, 16% of their mean size (0.08 eV without RPBE)", "signs": "agree"}, "rates": {"about": "By transition-state theory, at kT/h over the highest in free energy of the top and the two sides, with no tunnelling, diffusion or count of equivalent paths. Where two fragments meet, a constant is per site, and is to be multiplied by both coverages. The adsorbate's atoms vibrate harmonically on a rigid slab, with imaginary modes and those under 50 cm⁻¹ raised to that, which understates the entropy of what is loosely bound.", "°C": [200, 300, 400], "forward": {"rev-vdW-DF2_zero_point_change_to_the_top_eV": -0.16, "rev-vdW-DF2_prefactor_over_the_top_at_300_°C_per_s": "1.4e+13", "log10_rate_constant_per_s": {"rev-vdW-DF2": [4.1, 5.8, 6.9], "r²SCAN+rVV10": [3.2, 5.0, 6.3], "optB88-vdW": [3.4, 5.2, 6.5], "RPBE": [3.2, 5.0, 6.3], "range": [0.9, 0.8, 0.6], "range_without_RPBE": [0.9, 0.8, 0.6]}}, "backward": {"rev-vdW-DF2_zero_point_change_to_the_top_eV": -0.06, "rev-vdW-DF2_prefactor_over_the_top_at_300_°C_per_s": "1.3e+13", "log10_rate_constant_per_s": {"rev-vdW-DF2": [9.1, 9.8, 10.4], "r²SCAN+rVV10": [8.5, 9.4, 10.0], "optB88-vdW": [9.2, 10.0, 10.5], "RPBE": [9.2, 9.9, 10.5], "range": [0.7, 0.6, 0.5], "range_without_RPBE": [0.7, 0.6, 0.5]}}}, "in_rev-vdW-DF2": {"apart": {"CHNH2*": "C to 1 Mo and 1 Si; N to 1 Mo", "CNH2*": "C to 2 Mo and 1 Si; N to 1 Mo", "H*": "H to 3 Mo"}, "along_the_path": {"before": {"eV_against_the_top_on_the_structures_mesh": -0.93, "parting_C1–H2_Å": 1.1, "bonded": "C to 1 Mo and 1 Si; N to 1 Mo"}, "top": {"eV_against_the_top_on_the_structures_mesh": 0.0, "parting_C1–H2_Å": 1.63, "bonded": "C to 2 Mo and 1 Si; H to 1 Mo; N to 1 Mo"}, "after": {"eV_against_the_top_on_the_structures_mesh": -0.38, "parting_C1–H2_Å": 2.79, "bonded": "C to 2 Mo and 1 Si; H to 1 Mo and 1 Si; N to 1 Mo"}}, "at_the_top": {"bonds_to_the_slab_Å": {"C1–Si(s)": [1.82], "C1–Mo(s)": [2.15, 2.21], "H2–Mo(s)": [1.77], "N3–Mo(s)": [2.29]}, "own_bonds_Å": {"C1–N3": 1.4, "N3–H4": 1.02, "N3–H5": 1.03}, "bader_charge_e": -1.15, "bader_charges_e": {"C1": -0.7, "H2": -0.15, "N3": -1.09, "H4": 0.4, "H5": 0.39}, "work_function_eV": {"clean": 4.7, "with_it": 4.19}, "d_band_centre_of_the_bonded_atoms_when_clean_eV": -0.28, "largest_move_of_a_slab_atom_Å": 0.23, "wavenumbers_cm-1": "803i 218 248 371 451 469 545 648 783 1120 1194 1547 1662 3290 3417", "structure_Å": "C1 0.00 0.00 0.94; H2 -1.38 -0.75 1.39; N3 1.04 -0.50 1.74; H4 1.54 0.17 2.34; H5 0.91 -1.42 2.16; Mo(s) -1.46 -0.87 -0.38; Mo(s) 1.58 -0.59 -0.48; Si(s) -0.03 1.55 -0.02"}}, "run_times": ["a search for a fragment's poses with the learned potential PET-MAD (77 atoms): 135 s on 16 vCPUs (AMD EPYC).", "a search for a step's saddles with the learned potential PET-MAD (77 atoms): 626 s on 16 vCPUs (Intel Xeon).", "rev-vdW-DF2 search for a saddle and its ends in our DFT code, with the learned potential PET-MAD choosing the steps (77 atoms): 760 s on 16 vCPUs (AMD EPYC).", "rev-vdW-DF2 relaxation of a slab in our DFT code (72 atoms): 31 s on 16 vCPUs (AMD EPYC).", "rev-vdW-DF2 single point on a slab in our DFT code, with a search for lower electronic states, 3 runs (72 to 77 atoms): 19 to 281 s each on 16 vCPUs (AMD EPYC).", "r²SCAN+rVV10 single point on a slab in our DFT code, with a search for lower electronic states, 2 runs (72 to 77 atoms): 95 to 764 s each on 16 vCPUs (AMD EPYC, Intel Xeon).", "optB88-vdW single point on a slab in our DFT code, with a search for lower electronic states, 2 runs (72 to 77 atoms): 30 to 43 s each on 16 vCPUs (AMD EPYC).", "RPBE single point on a slab in our DFT code, with a search for lower electronic states, 2 runs (72 to 77 atoms): 30 to 39 s each on 16 vCPUs (AMD EPYC).", "searches for saddles and their ends with a learned potential, and not DFT (77 atoms): 21 s on one shared H100.", "rev-vdW-DF2 force constants of an adsorbate by finite differences in our DFT code (77 atoms): 508 s on 16 vCPUs (Intel Xeon)."]}